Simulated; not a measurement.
{"formula": "SrNb2O6", "space_group": "P6_3/mcm", "property": "Bader charges", "method": {"name": "r²SCAN, with Bader's analysis of the density", "program": "our DFT code", "known_error": "In our tests on over 100 crystals, our DFT code's and VASP's mean charges of an element differed by 0.01 e in the median, and by about 0.3 e at most, in perchlorates, where our DFT code's match a calculation with all the electrons."}, "notes": ["A Bader charge is not an oxidation state: in a salt it's usually smaller, and in an alloy it also counts how the atoms share the space.", "Our own script averages the atoms' charges, and gives any maximum of the density on a bond between two like atoms of a non-metal or metalloid to those atoms.", "The remaining notes are on the crystal's structure and ground state.", "In a wide-gap oxide of Ti, V, Nb, Ta, Mo or W, the gap in r²SCAN is typically 0 to 15% below the measured edge of absorption, by our tests."], "values": {"mean_charges_e": {"Sr": 1.72, "Nb": 2.86, "O": -1.24}, "mean_basin_volumes_Å3": {"Sr": 18.3, "Nb": 8.9, "O": 15.7}}, "structure": {"cell": {"a": 5.301, "c": 10.715}, "sites": [["Sr", "2a", 0, 0, 0.25], ["Nb", "4d", "1/3", "2/3", 0], ["O", "12k", 0.3802, 0, 0.1023]], "relaxed_in": "r²SCAN", "starting_structure": "a calculated one from the Open Quantum Materials Database"}, "ground_state": {"method": "r²SCAN", "program": "our DFT code", "energy_above_hull_meV_per_atom": 39, "magnetic_order": "none"}, "notes_on_the_results": {"notes": ["The remaining notes are on the crystal's structure and ground state.", "The crystal lies 39 meV per atom above another structure of this formula, a measured one (COD 1530911) in space group P2_1/c."]}, "run_times": {"this_property": ["Our DFT code, r²SCAN single point with Bader charges (18 atoms, 196 k-points): 18 s on 4 vCPUs (AMD EPYC)."]}}